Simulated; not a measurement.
{"formula": "SmBiO3", "space_group": "C2/m", "property": "relaxed structure and formation energy", "method": {"name": "r²SCAN", "program": "Our DFT code, and our DFT code for spin–orbit coupling", "known_error": "On compounds of trivalent lanthanides with 4f in the core in our tests, it missed measured volumes by 1.5% and five formation enthalpies by 0.1 eV per atom on average. Its competing phases and elements may have used any of our builds. Put on one zero, their energies agreed within 0.13 meV per atom in nine of ten, but about one magnetic run in fifty ended in another state."}, "notes": ["A learned potential took the relaxation's first steps, and DFT finished it. No distortion of lower symmetry was looked for, except any that an order of spins or orbitals brings, so the crystal may be unstable against one.", "The values with spin–orbit coupling rest on a further run, with no atom moved. All the others leave it out. In our tests on four compounds of Pb, formation energies lay 0.12 eV per atom below measured enthalpies on average without the coupling, and 0.03 below with it.", "The hull is built from a list of measured and predicted phases of these elements, in the same method. Most of those were relaxed by a learned potential and then loosely by DFT, which in a few left the potential's cell as it was.", "A label such as O1 counts that element's sites, in the structure's order.", "Our list of phases has no other structure of this formula, so none was compared.", "Sm is calculated as trivalent, with its 4f electrons held in the core, so their moment and levels are left out. Its PAW file is pslibrary's, regenerated with an added f projector that was set by agreement with VASP.", "The gap in r²SCAN is usually too narrow, unless a real 4f level lies inside it.", "With spin–orbit coupling a gap in r²SCAN is usually too narrow, so it needn't be nearer the real one than the gap without."], "values": {"formation_energy_eV_per_atom": -2.509, "energy_above_hull_meV_per_atom": 0, "band_gap_eV": 2.72, "gap_is_direct": false, "least_direct_gap_eV": 2.88, "density_g_per_cm3": 8.76, "volume_Å3_per_atom": 15.45, "magnetic_order_without_4f_moments": "none", "formation_energy_with_spin_orbit_eV_per_atom": -2.424, "band_gap_with_spin_orbit_eV": 2.43, "least_direct_gap_with_spin_orbit_eV": 2.58, "dimensions_of_bonding": 3, "is_polar": false, "nearest_neighbours_Å": {"Bi–O": 2.17, "Sm–O": 2.36}, "neighbours": {"Sm": "7 O at 2.36 to 2.49 Å", "Bi": "7 O (4 at 2.17 to 2.26 and 3 at 3.03 to 3.07 Å)", "O1": "2 Bi at 2.26 Å and 2 Sm at 2.38 and 2.49 Å", "O2": "3 Sm (1 at 2.36 and 2 at 2.37 Å) and 3 Bi (2 at 3.03 and 1 at 3.07 Å)", "O3": "2 Bi at 2.17 and 2.26 Å and 2 Sm at 2.42 Å"}, "shortest_distances_of_other_pairs_Å": {"Sm–Sm": 3.56, "Bi–Bi": 3.59, "Sm–Bi": 3.78}, "lowest_mixture_of_other_formulas": [{"formula": "Bi2O3", "space_group": "P2_1/c", "share_of_atoms": 0.5, "formation_energy_eV_per_atom": -1.284, "structure_is_from": "the Materials Project"}, {"formula": "Sm2O3", "space_group": "Ia-3", "share_of_atoms": 0.5, "formation_energy_eV_per_atom": -3.724, "structure_is_from": "the Materials Project"}], "energy_above_that_mixture_meV_per_atom": -5}, "structure": {"cell": {"a": 13.699, "b": 3.762, "c": 6.808, "beta": 118.29}, "sites": [["Sm", "4i", 0.1332, 0, 0.4679], ["Bi", "4i", 0.3817, 0, 0.0469], ["O", "4i", 0.0728, 0, 0.7436], ["O", "4i", 0.2614, 0, 0.3293], ["O", "4i", 0.4382, 0, 0.7844]], "relaxed_in": "r²SCAN", "before_relaxation": {"source": "a calculated one from the Alexandria database", "space_group": "C2/m", "cell": {"a": 13.889, "b": 3.782, "c": 6.851, "beta": 118.75}, "sites": [["Sm", "4i", 0.1329, 0, 0.4682], ["Bi", "4i", 0.3803, 0, 0.0423], ["O", "4i", 0.0739, 0, 0.743], ["O", "4i", 0.2589, 0, 0.325], ["O", "4i", 0.4376, 0, 0.7809]]}}, "notes_on_the_results": {"notes": ["Through its 7 O, Sm shares edges with 5 Sm and 7 Bi, and corners with 3 Bi. Through its 7 O, Bi shares edges with 7 Sm and 5 Bi, and corners with 3 Sm.", "The formation energy is relative to rhombohedral Sm (with weak antiferromagnetic 5d moments in r²SCAN; another order or stacking of that metal may lie slightly lower), rhombohedral Bi and O₂ molecules.", "The relaxed crystal is itself among the listed phases, one from Alexandria.", "Formation energies here have false steps from one lanthanide to the next. In our tests against measurement, and relative to La₂O₃, the sesquioxides in plain r²SCAN are bound too weakly by 0.4 eV for each Pr, 0.25 for Nd and 0.1 for Sm, and too strongly for Tb to Tm. The steps are smaller in alloys. The energy above the hull mostly cancels these steps. These calculations overstate the lanthanides' contraction. In our r²SCAN tests against measured cells, insulators' volumes were typically 2% too large with Pr or Nd and 1 to 2% too small with Dy to Tm, against 0.5% too large with Y, La or Lu. Sm's empty 4f level may really lie below the conduction band, and narrow the gap.", "No moments survive from a start with parallel spins.", "The band gap is indirect, from the zone-boundary point k = (1, 0, −0.5) to the zone-boundary point k = (0, 0, 0.5). The least direct gap lies at the zone-boundary point k = (0, 0, 0.5). Here k is in the reciprocal axes of the conventional cell.", "The earlier builds can't add it with PAW files that hold 4f electrons in the core. The two runs' gaps are 2.43 eV with the coupling and 2.73 eV without it, and the gap that is given adds that change to the ground state's own."]}, "run_times": {"relaxation_and_ground_state": ["The learned potential PET-OMat, first guess at the structure, which DFT may not use (10 atoms): 11 s on 4 vCPUs (Intel Xeon).", "Our DFT code, r²SCAN single point, 2 runs (10 atoms): 11 s (60 k-points, spin-polarised) and 22 s (240 k-points) on 4 vCPUs (Intel Xeon).", "Our DFT code, r²SCAN relaxation (10 atoms, 60 k-points, 6 steps): 27 s on 4 vCPUs (Intel Xeon).", "Our DFT code, r²SCAN single point with band energies, 2 runs (10 atoms, 60 k-points): 11 s (bands at 11 k-points) and 17 s (bands at 114 k-points) on 4 vCPUs (Intel Xeon).", "Our DFT code, r²SCAN single point with band energies (10 atoms, 48 k-points, bands at 11 k-points): 20 s on 4 vCPUs (Intel Xeon).", "Our DFT code, r²SCAN+SOC single point with band energies (10 atoms, 48 k-points, bands at 11 k-points, with a search for the band edges over many further k-points): 62 s on 4 vCPUs (Intel Xeon).", "Together these used 12 vCPU-minutes."]}}